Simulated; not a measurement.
{"property": "capture of carriers at a defect's level", "host": "silicon", "formula": "Si", "space_group": "Fd-3m", "defect": "an interstitial Ru", "symbol": "Ru_i", "level": "(+1/0)", "series": ["Capture at the levels of Ru_i in silicon", "Capture at the (+1/0) level of Ru_i in silicon, alone and with a neighbouring defect", "Capture at the (+1/0) level of interstitials in silicon", "Capture at the (+1/0) level of interstitial Ru, in several hosts"], "method": "Every value is calculated by DFT, and not measured, in our plane-wave PAW DFT code. Each is under its method's name: the screened hybrid HSE06; DD-r²SCAN, which is r²SCAN with a share of 1/ε∞ = 0.089 of unscreened exact exchange; the middle-range hybrid HISS; or plain r²SCAN, whose gap is too narrow. The cell has 216 sites, on r²SCAN's lattice, with a shifted 2×2×2 k-mesh and smooth cutoffs centred on 360 eV (HSE06 and HISS) and 450 eV (DD-r²SCAN and r²SCAN). Each charge's start came from a search of many sites, shapes and spins in r²SCAN and HSE06. HSE06 relaxed those starts. To find two states that a downhill path joins, one charge's structure is then given the other charge and relaxed. Each method relaxed both states at those spins, and followed each along the line through the minima, with closed shells kept unpolarised. Lower electronic states were searched for at both minima's structures, and not at the other points. The points take a looser SCF tolerance than the default, which moved a test's energy by under 0.2 meV. Where the carrier leaves its orbital on the defect, the difference of the two curves is extended as a straight line. Levels have Kumagai and Oba's correction (Phys. Rev. B 89, 195205), and count from that method's own band edges. Cross-sections follow Alkauskas, Yan and Van de Walle (Phys. Rev. B 90, 075202), on each method's anharmonic curves. All take HSE06's electron–phonon coupling with the bands within 26 meV of the edge, uncorrected for the cell's charge, and a point charge's Sommerfeld factor at HSE06's harmonic mean mass. That analysis is by our own code. There is no spin–orbit coupling, dispersion term, vibrational entropy or narrowing of the gap by vibrations.", "lab_check": {"result": "This kind missed most of the marks that were set before it was compared with measurements. Only its levels passed. The figures are HSE06's, mostly for Si, Ge and GaN, and no gate oxide or silicon nitride was checked.", "levels": "Passed in HSE06 and DD-r²SCAN, and missed in the other two. 55 of 57 were found, and missed by 0.13 eV on average (10% of the gap), and by up to 0.67. DD-r²SCAN's missed by 0.13, HISS's by 0.18 and r²SCAN's by 0.28. Differences within a host missed by 0.14 eV, which is 90% of their mean size, though those over 0.2 eV had the right sign in 93% of pairs. The only three in oxides (Ga₂O₃ and ZnO) were all about 0.4 eV too shallow (34 to 71% of their depth). HSE06's gaps of GaN and AlN are 8% too narrow, and the other hybrids' 5 to 16% too wide. Oxides' gaps may be further off.", "relaxation_energies": "Missed. 20 were too large by 0.17 eV on average (53% of the measured mean), as an offset and not a factor, and the other hybrids' were larger still. In GaN about 0.07 eV of that comes from how the measured ones are defined. Changes within a host were good to 28%, and those over 0.1 eV had the right sign in 96% of pairs. Ten phonon energies were 37% too low, largely as they leave out the ions beyond the cell.", "light": "Missed. All 16 energies were too low, by 0.45 eV on average (17%; DD-r²SCAN's missed by 12% and HISS's by 11%) and by up to 1.3 in ZnO, though changes over 0.2 eV within a host all had the right sign. Ten widths in GaN were within 11% on average, but their order was unreliable.", "cross_sections": "Missed badly. 30 of 44 got a value. The 16 that release under three times their relaxation energy were off by a median factor of 10, and by up to 10⁵. The other 14 were off by a median factor of about 6,000, and by up to 10¹⁰ or more, nearly all too low, as were all 7 at attractive centres.", "barriers": "Missed. The cross-sections' own had a value for only 11, which missed by 0.02 eV on average, or as much as their size. Of the 16 classical barriers on the curves, 8 were under 0.1 eV, and the rest were 0.12 to 2.3 eV. So a high barrier or a small cross-section here doesn't show that the real capture is slow."}, "known_error": "A random sample, of 69 levels of 25 defects, was repeated in HSE06 in a cell about twice as large, at one k-point. In gaps over 2 eV the levels moved by 0.3% of the gap on average, the relaxation energies by 1.5% of their mean and the barriers by 5% of theirs. In narrower gaps those were 1.3%, 7% and 27%, the last mostly in a few cases. Cross-sections typically moved under twofold, but at worst by over 10⁵ (in Ge). By the later, fuller set of those repeats, about one in nine distances between the minima, and one in seven Huang–Rhys factors, moved by 10% or more. Searching 26 crossings in all coordinates changed their barriers by about 20% of their mean, and lowered 5 by over 0.1 eV. In a small cell, VASP's HSE06 repeated 172 sums of the two relaxation energies to 0.3% of their mean in the wider gaps, and to 0.5% in the narrower. In one more it ended in another electronic state, and was 55% higher. A barrier that rests on an extended curve is rough. Searching 47 defects again, with three times the random moves, found a state that was over 0.1 eV lower at 5 of their 154 stable charges (3%), all in oxides.", "definitions": "Q is the mass-weighted distance along the straight line from the higher charge's minimum (x = 0) to the lower's (x = 1). A charge's relaxation energy is its energy at the other's structure above its own minimum. Its phonon energy is from the cell's curvature along Q about that minimum, and its Huang–Rhys factor counts the phonons in its relaxation. A barrier on the curves is the least classical energy at which the two states meet, with the carrier at its band's edge. Tunnelling or a crossing off the line can make a real activation energy far lower, and a repulsive centre's field adds to it. Marcus's is (released − λ)²/4λ, for the mean relaxation energy λ, where the two are within twofold. A capture is inverted if it releases more than the final charge's relaxation energy. Light's energies are vertical ones, between the level and that band's edge. They're given where they lie in the gap and both charges keep the carrier on the defect, and don't show that it glows. A width is at half height, for a Gaussian. It takes one vibration along the line for all those in the cell, and so is narrower than they would give wherever soft and stiff ones both take part. A cross-section is for direct capture by many phonons alone, into one final structure, and is the coefficient over √(3kT/m), with the density-of-states mass. It leaves out capture through excited or hydrogen-like states, other vibrations, Auger capture and light, so a real one can be far larger. The carrier is taken to be in its band, though many oxides trap holes by themselves. A host's atom between the sites, with an empty site beside it, has sometimes just swung aside by about 1 Å, with its bonds whole. A small v is a vacancy.", "notes_with_values_in_HSE06_unless_they_name_another_method": ["Some of these results are doubtful; see the notes after them."], "band_gap_eV": {"HSE06": 1.14, "DD-r²SCAN": 1.15, "HISS": 1.42, "r²SCAN": 0.77}, "level_above_valence_band_eV": {"HSE06": 0.11, "DD-r²SCAN": 0.07, "HISS": 0.2, "r²SCAN": -0.05}, "distance_between_the_minima_u½Å": {"HSE06": 0.7, "DD-r²SCAN": 0.64, "HISS": 0.75, "r²SCAN": 0.56}, "longest_move_of_an_atom_Å": {"HSE06": 0.03, "DD-r²SCAN": 0.03, "HISS": 0.04, "r²SCAN": 0.03}, "states": [{"charge": 1, "net_spin_μB": 1, "structure_in_HSE06": "One Ru lies between the sites, with 10 Si at 2.45 to 2.76 Å.", "relaxation_energy_eV": {"HSE06": 0.03, "DD-r²SCAN": 0.02, "HISS": 0.04, "r²SCAN": 0.02}, "phonon_energy_meV": {"HSE06": 22, "DD-r²SCAN": 22, "HISS": 23, "r²SCAN": 22}, "Huang_Rhys_factor": {"HSE06": 1.3, "DD-r²SCAN": 1.1, "HISS": 1.6, "r²SCAN": 0.82}}, {"charge": 0, "net_spin_μB": 2, "structure_in_HSE06": "One Ru lies between the sites, with 10 Si at 2.44 to 2.73 Å.", "relaxation_energy_eV": {"HSE06": 0.03, "DD-r²SCAN": 0.02, "HISS": 0.04, "r²SCAN": 0.02}, "phonon_energy_meV": {"HSE06": 22, "DD-r²SCAN": 22, "HISS": 23, "r²SCAN": 22}, "Huang_Rhys_factor": {"HSE06": 1.3, "DD-r²SCAN": 1.1, "HISS": 1.6, "r²SCAN": 0.82}}], "electron_capture": {"reaction": "Ru_i(+1) + e⁻ → Ru_i(0)", "centre": "attractive", "energy_released_eV": {"HSE06": 1.03, "DD-r²SCAN": 1.08, "HISS": 1.23, "r²SCAN": 0.82}, "barrier_on_the_curves_eV": {"HSE06": "over 2.5", "DD-r²SCAN": "over 2.5", "HISS": "over 2.5", "r²SCAN": "over 2.5"}, "Marcus's_barrier_eV": {"HSE06": "over 2.5", "DD-r²SCAN": "over 2.5", "HISS": "over 2.5", "r²SCAN": "over 2.5"}, "emitted_light_eV": {"HSE06": 1.0, "DD-r²SCAN": 1.05, "HISS": 1.19}, "its_width_at_0_K_eV": {"HSE06": 0.06, "DD-r²SCAN": 0.05, "HISS": 0.07}, "absorbed_light_that_frees_the_carrier_eV": {"HSE06": 1.06, "DD-r²SCAN": 1.1, "HISS": 1.26}, "doubts_on_the_cross_section": "In HSE06 the capture releases over three times its relaxation energy, where one vibration gives far too little, and other routes usually take over. An attractive centre often captures much faster through its hydrogen-like states.", "direct_multiphonon_cross_section_at_300_K_cm²": {"HSE06": "under 1e-24", "DD-r²SCAN": "under 1e-24", "HISS": "under 1e-24", "r²SCAN": "under 1e-24"}, "in_HSE06": {"coupling_eV_per_u½Å": 0.015, "coupling_taken_at": "Ru_i(+1)", "Sommerfeld_factor_at_300_K": 7.4}}, "hole_capture": {"reaction": "Ru_i(0) + h⁺ → Ru_i(+1)", "centre": "neutral", "energy_released_eV": {"HSE06": 0.11, "DD-r²SCAN": 0.07, "HISS": 0.2, "r²SCAN": -0.05}, "barrier_rests_on_an_extended_curve_in": "HSE06, DD-r²SCAN and HISS", "barrier_on_the_curves_eV": {"HSE06": 0.06, "DD-r²SCAN": 0.02, "HISS": 0.15, "r²SCAN": 0.06}, "Marcus's_barrier_eV": {"HSE06": 0.06, "DD-r²SCAN": 0.02, "HISS": 0.18, "r²SCAN": 0.06}, "emitted_light_eV": {"HSE06": 0.08, "HISS": 0.16}, "its_width_at_0_K_eV": {"HSE06": 0.06, "HISS": 0.07}, "absorbed_light_that_frees_the_carrier_eV": {"HSE06": 0.14, "DD-r²SCAN": 0.09, "HISS": 0.23}, "doubts_on_the_cross_section": "In HSE06 the capture releases over three times its relaxation energy, where one vibration gives far too little, and other routes usually take over. The coupling along the line is very weak, as it is where symmetry forbids it, so other vibrations, or a band just past the edge, may carry the capture.", "direct_multiphonon_cross_section_at_300_K_cm²": {"HSE06": 4.9e-18, "DD-r²SCAN": 8.8e-18, "HISS": 5.3e-19, "r²SCAN": 2.5e-19}, "its_range_among_the_hybrids_in_decades": 1.2, "in_HSE06": {"coupling_eV_per_u½Å": 0.0007, "coupling_taken_at": "Ru_i(+1)", "Sommerfeld_factor_at_300_K": 1.0, "coefficient_at_300_K_cm³_per_s": 7.6e-11, "cross_section_cm²": {"150 K": 3.6e-18, "450 K": 5.7e-18}, "its_activation_energy_near_300_K_eV": 0.01}}, "agreement_between_methods": {"the_level_lies": {"in the gap's lower half": "HSE06, DD-r²SCAN and HISS", "outside the gap": "r²SCAN"}, "the_lower_barrier_on_the_curves_is": {"the hole's": "HSE06, DD-r²SCAN, HISS and r²SCAN"}, "the_electron's_capture_is": {"inverted": "HSE06, DD-r²SCAN, HISS and r²SCAN"}, "the_hole's_capture_is": {"inverted": "HSE06, DD-r²SCAN and HISS", "not inverted": "r²SCAN"}, "range_of_λ_among_the_hybrids_as_percent_of_its_mean": 38}, "atoms_in_HSE06": {"orbital_that_takes_the_carrier": "By Löwdin's projections at x = 0.5 and one k-point, which can make like atoms differ, it has 36% on Ru1 (mostly d), 7% on Si4 (mostly p), 7% on Si1 (mostly p), 7% on Si3 (mostly p) and 7% on Si2 (mostly p), and 6% on the half of the atoms that is furthest from the defect.", "bonds_and_near_distances_that_change_most_Å_from_+1_to_0": ["Si10–Ru1 2.761 → 2.726", "Si9–Ru1 2.761 → 2.727", "Si5–Ru1 2.708 → 2.727", "Si7–Ru1 2.708 → 2.727", "Si6–Ru1 2.707 → 2.726", "Si8–Ru1 2.709 → 2.726"], "columns": "atom | place at x = 0, in Å from the defect's middle | move to x = 1, in Å | moments at x = 0 and 1, in μB", "nearest_atoms": ["Ru1 | 0.00 0.00 0.00 | 0.00 0.00 0.00 | 0.58 1.10", "Si1 | -1.40 1.40 -1.44 | -0.01 0.01 0.03 | 0.05 0.10", "Si2 | 1.40 1.40 1.44 | 0.01 0.01 -0.03 | 0.05 0.10", "Si3 | -1.40 -1.40 1.44 | -0.01 -0.01 -0.03 | 0.05 0.10", "Si4 | 1.40 -1.40 -1.44 | 0.01 -0.01 0.03 | 0.05 0.10", "Si5 | 0.00 2.71 0.00 | 0.00 0.02 0.00 | 0.00 0.02", "Si6 | -2.71 0.00 0.00 | -0.02 0.00 0.00 | 0.00 0.02", "Si7 | 2.71 0.00 0.00 | 0.02 0.00 0.00 | 0.00 0.02", "Si8 | 0.00 -2.71 0.00 | 0.00 -0.02 0.00 | 0.00 0.02", "Si9 | 0.00 0.00 -2.76 | 0.00 0.00 0.03 | 0.03 0.02", "Si10 | 0.00 0.00 2.76 | 0.00 0.00 -0.03 | 0.03 0.02"]}, "curves_in_HSE06": {"columns": "x | Q in u½Å | the cell's energy in eV above its own minimum, of Ru_i(+1) | of Ru_i(0). Brackets mark a point that the curve leaves out, as one charge's electrons are changing their state there or before it, and a dash one that wasn't obtained.", "points": ["-9.60 | -6.73 | 2.596 | 3.018", "-7.02 | -4.92 | 1.397 | 1.745", "-4.59 | -3.21 | 0.598 | 0.853", "-2.21 | -1.55 | 0.139 | 0.283", "0.00 | 0.00 | 0.000 | 0.028", "0.25 | 0.18 | 0.002 | 0.016", "0.50 | 0.35 | 0.007 | 0.007", "0.75 | 0.53 | 0.016 | 0.002", "1.00 | 0.70 | 0.029 | 0.000", "3.24 | 2.27 | (0.172) | 0.141", "5.60 | 3.92 | – | 0.606", "7.95 | 5.57 | – | 1.408", "10.37 | 7.27 | – | 2.610"]}, "host_crystal": {"primitive_cell_Å": ["0.0000 2.7221 -2.7221", "-2.7221 -2.7221 0.0000", "0.0000 2.7221 2.7221"], "supercell_matrix": [[-3, -6, -3], [-3, 0, 3], [-3, 0, -3]], "nearest_image_Å": 16.3, "means_over_directions_in_HSE06": {"optical_permittivity": 11.22, "static_permittivity": 11.2}, "masses_of_one_band_and_valley_in_HSE06": {"electron": {"density_of_states": 0.32, "harmonic_mean": 0.26}, "hole": {"density_of_states": 0.57, "harmonic_mean": 0.22}}}, "notes_on_the_results": {"notes_with_values_in_HSE06_unless_they_name_another_method": ["In r²SCAN the level lies outside the gap, so one of the two charges would give up its carrier to a band."]}, "run_times": ["HSE06 relaxation and search for lower electronic states in our DFT code, 3 runs (217 atoms): 42 to 77 s each on one H100.", "HSE06 in our DFT code: both charges' relaxations, the points of both curves, and the searches for lower electronic states (217 atoms): 463 s on one H100.", "HSE06 relaxation of the perfect supercell, and band edges in the primitive cell, in our DFT code (216 atoms): 15 s on one H200.", "HSE06 electron–phonon couplings with the band edges in our DFT code (217 atoms): 255 s on one H100.", "DD-r²SCAN in our DFT code: both charges' relaxations, the points of both curves, and the searches for lower electronic states (217 atoms): 911 s on one H100.", "DD-r²SCAN relaxation of the perfect supercell, and band edges in the primitive cell, in our DFT code (216 atoms): 22 s on one H200.", "HISS in our DFT code: both charges' relaxations, the points of both curves, and the searches for lower electronic states (217 atoms): 613 s on one H100.", "HISS relaxation of the perfect supercell, and band edges in the primitive cell, in our DFT code (216 atoms): 27 s on one H200.", "r²SCAN in our DFT code: both charges' relaxations, the points of both curves, and the searches for lower electronic states (217 atoms): 3,738 s on 32 vCPUs (AMD EPYC).", "r²SCAN relaxation of the perfect supercell, and band edges in the primitive cell, in our DFT code (216 atoms): 46 s on 32 vCPUs (AMD EPYC)."]}